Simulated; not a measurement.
{"formula": "CrV5(PO4)6", "space_group": "P1", "property": "electric field gradients and quadrupole couplings", "method": {"name": "r²SCAN+U (U = 1 eV on Cr and 1 eV on V)", "program": "dft", "known_error": "In our tests on 74 crystals, none a known magnet or with a U, 83 quadrupole couplings lay typically 10% from the measured ones, but small ones can be far off, and in four salts with nearly degenerate d orbitals Fe's Mössbauer splittings were mostly 1.6 to 3 times too large."}, "notes": ["The gradients are for atoms at rest. Vzz is the tensor's principal value of largest size. A coupling is the size of eQVzz/h, for the isotope's tabulated quadrupole moment Q (Stone, IAEA, INDC(NDS)-0833, 2021). A site's number counts its element's sites in the structure's order.", "The gradients are those of the magnetic state, whose order, uneven filling of the orbitals or slight distortion can give a site a gradient or an asymmetry that the structure's symmetry forbids. Where it makes a site's atoms differ, the largest is given. An NQR line leaves out the hyperfine field of that order, which would split it.", "The remaining notes are on the crystal's structure and ground state.", "In our tests on oxides, the gap in r²SCAN with a U missed measured ones by 0.5 eV on average, and was about as often too wide as too narrow.", "r²SCAN+U can choose the wrong magnetic order, or give one to a crystal that really has none.", "With a U, an order of the d orbitals can distort a crystal far more than it really does."], "caution": "Some of these results are doubtful; see the notes after them.", "values": {"sites": {"Cr": {"Vzz_1e21_V_per_m2": 1.09, "asymmetry": 0.44, "isotope": "53Cr", "quadrupole_coupling_size_MHz": 3.96, "highest_NQR_line_MHz": 2.04}, "V1": {"Vzz_1e21_V_per_m2": 6.73, "asymmetry": 0.98, "isotope": "51V", "quadrupole_coupling_size_MHz": 8.46, "highest_NQR_line_MHz": 1.63}, "V2": {"Vzz_1e21_V_per_m2": -7.69, "asymmetry": 0.41, "Vzz_axis": "at 69° to its shortest bond (to O)", "isotope": "51V", "quadrupole_coupling_size_MHz": 9.67, "highest_NQR_line_MHz": 2.04}, "V3": {"Vzz_1e21_V_per_m2": -6.63, "asymmetry": 0.96, "Vzz_axis": "at 84° to its shortest bond (to O)", "isotope": "51V", "quadrupole_coupling_size_MHz": 8.34, "highest_NQR_line_MHz": 1.61}, "V4": {"Vzz_1e21_V_per_m2": 6.81, "asymmetry": 0.94, "Vzz_axis": "at 51° to its shortest bond (to O)", "isotope": "51V", "quadrupole_coupling_size_MHz": 8.56, "highest_NQR_line_MHz": 1.66}, "V5": {"Vzz_1e21_V_per_m2": -7.67, "asymmetry": 0.42, "Vzz_axis": "at 68° to its shortest bond (to O)", "isotope": "51V", "quadrupole_coupling_size_MHz": 9.64, "highest_NQR_line_MHz": 2.03}, "P1": {"Vzz_1e21_V_per_m2": 2.54, "asymmetry": 0.51}, "P2": {"Vzz_1e21_V_per_m2": 2.74, "asymmetry": 0.73}, "P3": {"Vzz_1e21_V_per_m2": 2.86, "asymmetry": 0.7}, "P4": {"Vzz_1e21_V_per_m2": 2.51, "asymmetry": 0.47}, "P5": {"Vzz_1e21_V_per_m2": 2.59, "asymmetry": 0.55}, "P6": {"Vzz_1e21_V_per_m2": 2.69, "asymmetry": 0.73}, "O1": {"Vzz_1e21_V_per_m2": 10.9, "asymmetry": 0.13, "isotope": "17O", "quadrupole_coupling_size_MHz": 6.74, "highest_NQR_line_MHz": 2.01}, "O2": {"Vzz_1e21_V_per_m2": 9.56, "asymmetry": 0.67, "isotope": "17O", "quadrupole_coupling_size_MHz": 5.91, "highest_NQR_line_MHz": 1.65}, "O3": {"Vzz_1e21_V_per_m2": 9.7, "asymmetry": 0.47, "isotope": "17O", "quadrupole_coupling_size_MHz": 6.0, "highest_NQR_line_MHz": 1.73}, "O4": {"Vzz_1e21_V_per_m2": 9.98, "asymmetry": 0.14, "isotope": "17O", "quadrupole_coupling_size_MHz": 6.18, "highest_NQR_line_MHz": 1.85}, "O5": {"Vzz_1e21_V_per_m2": 10.8, "asymmetry": 0.13, "isotope": "17O", "quadrupole_coupling_size_MHz": 6.68, "highest_NQR_line_MHz": 2.0}, "O6": {"Vzz_1e21_V_per_m2": 10.1, "asymmetry": 0.63, "isotope": "17O", "quadrupole_coupling_size_MHz": 6.25, "highest_NQR_line_MHz": 1.76}, "O7": {"Vzz_1e21_V_per_m2": 9.99, "asymmetry": 0.59, "isotope": "17O", "quadrupole_coupling_size_MHz": 6.18, "highest_NQR_line_MHz": 1.75}, "O8": {"Vzz_1e21_V_per_m2": 10.0, "asymmetry": 0.14, "isotope": "17O", "quadrupole_coupling_size_MHz": 6.2, "highest_NQR_line_MHz": 1.85}, "O9": {"Vzz_1e21_V_per_m2": 9.93, "asymmetry": 0.15, "isotope": "17O", "quadrupole_coupling_size_MHz": 6.15, "highest_NQR_line_MHz": 1.84}, "O10": {"Vzz_1e21_V_per_m2": 9.91, "asymmetry": 0.61, "isotope": "17O", "quadrupole_coupling_size_MHz": 6.13, "highest_NQR_line_MHz": 1.73}, "O11": {"Vzz_1e21_V_per_m2": 10.1, "asymmetry": 0.62, "isotope": "17O", "quadrupole_coupling_size_MHz": 6.28, "highest_NQR_line_MHz": 1.77}, "O12": {"Vzz_1e21_V_per_m2": 9.69, "asymmetry": 0.12, "isotope": "17O", "quadrupole_coupling_size_MHz": 6.0, "highest_NQR_line_MHz": 1.79}, "O13": {"Vzz_1e21_V_per_m2": 9.99, "asymmetry": 0.13, "isotope": "17O", "quadrupole_coupling_size_MHz": 6.18, "highest_NQR_line_MHz": 1.85}, "O14": {"Vzz_1e21_V_per_m2": 9.75, "asymmetry": 0.48, "isotope": "17O", "quadrupole_coupling_size_MHz": 6.03, "highest_NQR_line_MHz": 1.74}, "O15": {"Vzz_1e21_V_per_m2": 9.8, "asymmetry": 0.45, "isotope": "17O", "quadrupole_coupling_size_MHz": 6.07, "highest_NQR_line_MHz": 1.76}, "O16": {"Vzz_1e21_V_per_m2": 10.0, "asymmetry": 0.14, "isotope": "17O", "quadrupole_coupling_size_MHz": 6.21, "highest_NQR_line_MHz": 1.85}, "O17": {"Vzz_1e21_V_per_m2": 9.76, "asymmetry": 0.14, "isotope": "17O", "quadrupole_coupling_size_MHz": 6.04, "highest_NQR_line_MHz": 1.8}, "O18": {"Vzz_1e21_V_per_m2": 10.1, "asymmetry": 0.79, "isotope": "17O", "quadrupole_coupling_size_MHz": 6.25, "highest_NQR_line_MHz": 1.71}, "O19": {"Vzz_1e21_V_per_m2": 10.2, "asymmetry": 0.58, "isotope": "17O", "quadrupole_coupling_size_MHz": 6.3, "highest_NQR_line_MHz": 1.78}, "O20": {"Vzz_1e21_V_per_m2": 10.9, "asymmetry": 0.12, "isotope": "17O", "quadrupole_coupling_size_MHz": 6.72, "highest_NQR_line_MHz": 2.01}, "O21": {"Vzz_1e21_V_per_m2": 9.97, "asymmetry": 0.15, "isotope": "17O", "quadrupole_coupling_size_MHz": 6.17, "highest_NQR_line_MHz": 1.84}, "O22": {"Vzz_1e21_V_per_m2": 10.1, "asymmetry": 0.81, "isotope": "17O", "quadrupole_coupling_size_MHz": 6.23, "highest_NQR_line_MHz": 1.7}, "O23": {"Vzz_1e21_V_per_m2": 10.2, "asymmetry": 0.59, "isotope": "17O", "quadrupole_coupling_size_MHz": 6.32, "highest_NQR_line_MHz": 1.79}, "O24": {"Vzz_1e21_V_per_m2": 9.71, "asymmetry": 0.13, "isotope": "17O", "quadrupole_coupling_size_MHz": 6.01, "highest_NQR_line_MHz": 1.8}}}, "structure": {"cell": {"a": 8.265, "b": 8.365, "c": 8.374, "alpha": 61.35, "beta": 61.89, "gamma": 61.99}, "sites": [["Cr", "1a", 0, 0, 0], ["V", "1a", 0.216, 0.2179, 0.2186], ["V", "1a", 0.3589, 0.3593, 0.3588], ["V", "1a", 0.5031, 0.4996, 0.4993], ["V", "1a", 0.7154, 0.7188, 0.7183], ["V", "1a", 0.8577, 0.8574, 0.8603], ["P", "1a", 0.1097, 0.4016, 0.815], ["P", "1a", 0.3122, 0.9021, 0.6105], ["P", "1a", 0.4018, 0.8171, 0.1106], ["P", "1a", 0.6104, 0.3126, 0.9035], ["P", "1a", 0.814, 0.1076, 0.3983], ["P", "1a", 0.9057, 0.6114, 0.3155], ["O", "1a", 0.0374, 0.2471, 0.8551], ["O", "1a", 0.1055, 0.92, 0.7659], ["O", "1a", 0.1118, 0.4565, 0.3], ["O", "1a", 0.183, 0.3628, 0.9685], ["O", "1a", 0.2482, 0.855, 0.0373], ["O", "1a", 0.2639, 0.4205, 0.6105], ["O", "1a", 0.2971, 0.1063, 0.4551], ["O", "1a", 0.3513, 0.7481, 0.5419], ["O", "1a", 0.3623, 0.9677, 0.1839], ["O", "1a", 0.4215, 0.6109, 0.2638], ["O", "1a", 0.455, 0.2968, 0.1068], ["O", "1a", 0.4652, 0.8628, 0.6863], ["O", "1a", 0.5399, 0.3504, 0.7483], ["O", "1a", 0.6075, 0.2612, 0.4159], ["O", "1a", 0.609, 0.8023, 0.9555], ["O", "1a", 0.6825, 0.468, 0.8625], ["O", "1a", 0.7528, 0.5346, 0.3549], ["O", "1a", 0.7644, 0.1078, 0.9223], ["O", "1a", 0.7995, 0.953, 0.6027], ["O", "1a", 0.8541, 0.038, 0.2443], ["O", "1a", 0.8642, 0.6823, 0.4684], ["O", "1a", 0.9218, 0.7649, 0.1106], ["O", "1a", 0.9544, 0.6059, 0.7992], ["O", "1a", 0.9657, 0.1856, 0.3588]], "relaxed_in": "r²SCAN+U (U = 1 eV on Cr and 1 eV on V)", "starting_structure": "a calculated one from the Alexandria database"}, "ground_state": {"method": "r²SCAN+U", "program": "dft", "energy_above_hull_meV_per_atom": 51, "magnetic_order": "ferrimagnetic", "kind_of_order_is_decided_in_this_method": false}, "notes_on_the_results": {"notes": ["By Löwdin's projections, V2's d orbitals hold 3.12 electrons, and dxy + dx²−y² − (dxz + dyz)/2 − dz² is −0.45, with z along the axis of Vzz; V4's d orbitals hold 3.18 electrons, and dxy + dx²−y² − (dxz + dyz)/2 − dz² is +0.47, with z along the axis of Vzz; V5's d orbitals hold 3.12 electrons, and dxy + dx²−y² − (dxz + dyz)/2 − dz² is −0.43, with z along the axis of Vzz. These counts move charge from anions to cations, so they compare only between sites with like neighbours, and to about 0.03 electron. A positive imbalance makes Vzz more positive, but uneven p orbitals, which aren't counted, often outweigh it.", "Where the asymmetry is near 1, Vzz's sign and axis say little.", "The remaining notes are on the crystal's structure and ground state.", "The crystal's relaxation began in space group R3 with 36 atoms in the primitive cell, and didn't keep that symmetry.", "The magnetic order is undecided, since the lowest states are too close to rank with confidence.", "Against the structure on which the magnetic orders were first compared, the lowest one's relaxation strains the crystal by up to 1.1% and shifts atoms by up to 0.04 Å.", "The electrons with a U may settle in several states, and this is the lowest that a search found in this cell."]}, "run_times": {"this_property": ["r²SCAN+U single point with electric field gradients (36 atoms, 120 k-points, spin-polarised): 3.4 min on 16 vCPUs (AMD EPYC).", "r²SCAN+U single point (36 atoms, 120 k-points, spin-polarised): 8.0 min on 16 vCPUs (AMD EPYC).", "Together these used 3.0 vCPU-hours."]}}